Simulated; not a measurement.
{"material": "amorphous Al₀.₈Si₀.₂O₁.₃₇N₀.₁₅ on GaAs", "family": "amorphous insulators on silicon, germanium and other cubic channels", "design": {"channel": "GaAs", "host": "Al", "guest": "Si", "share": 0.2, "nitrogen": 0.1}, "what": "one periodic stack of amorphous Al₀.₈Si₀.₂O₁.₃₇N₀.₁₅ and GaAs(001), with two interfaces", "formula": "Al48Ga48As40N10O93Si12", "method": "A stack is periodic, with two abrupt interfaces on GaAs(001), and has no native oxide, interlayer, hydrogen or fixed charge. Both of the channel's faces end in Ga. The insulator has just enough extra anions to take the electrons of the faces' cut bonds. The insulator was melted and quenched between the faces by the learned potential PET-MAD, with every mass set to 25 u, under restraints that keep the channel whole, its back bonds free of anions, the anions apart and the film unpolarised. Then r²SCAN relaxed it for up to about eight steps at one k-point, with the channel's inner planes held, and lined up the two sides by the potentials at their atoms. The insulator's edges are medians over 6 cells of the glass alone, which PET-MAD quenched and r²SCAN relaxed. They are from PBE0 with 1/ε∞ of exact exchange, in one snapshot of PET-MAD's zero-point and 300 K vibrations. The channel's edges are HSE06's at r²SCAN's lattice, with the valence edge raised as spin–orbit coupling raises r²SCAN's. The code is our DFT code, but for the channel's lattice and spin–orbit shift and the glass's ε∞, which are VASP's.", "check_against_measurements": {"summary": "This method failed its check, against internal photoemission from one group on 12 channels and photoemission from seven groups on silicon. Between channels, a change in the insulator's conduction edge over the channel's valence edge was 0.68 eV off (root mean square), where 0.5 was allowed and predicting no change gives 0.70. A change of insulator was 0.69 eV off for electrons, against 0.64, and 0.87 for holes, against 0.92. Without silica, both were about twice as far off as predicting no change. Against internal photoemission, the conduction edges of insulators other than silica lay 0.5 eV too low on silicon, on average, and 0.5 eV too high on germanium. Barriers for holes were 0.7 eV too high on average, and Al₂O₃'s and HfO₂'s on silicon 0.9 to 2.3 eV too high. Nine of the alloy channels weren't compared, SiGe among them. The channel's gap, which the barrier for electrons subtracts, is unchecked, as are the density, the permittivity and the bonds.", "properties": {}}, "caveats": ["The potential feels no long-range field, and it sets where the ions near the interface end up, and so the interface's dipole. Melting eight pairs again in r²SCAN moved their mean barriers by up to 0.7 eV, and the standard errors leave that out.", "A stack has a gap if r²SCAN gives it over 0.3 eV at its one k-point. The others are averaged in, and the mean is unsound if they are the majority.", "By our own rule, a cell is partly crystallised if its cations' strongest Bragg peak is over half a perfect crystal's. Glassy ones have 0.15 to 0.4 of it, and some lie between.", "The hybrid's gaps of these glasses can miss those of real films by about 2 eV either way. Silica's is 9.9 eV against a measured 8.9 (Afanas'ev and Stesmans, 2000)."], "against_photoemission": "This very pair wasn't compared. In the check's Al₂O₃ on GaAs, the insulator's conduction edge over the channel's valence edge is 0.12 eV below one group's measured value, and the barrier for holes is 1.19 eV above what follows from that group's gap of the insulator. Nitrogen moves the valence edge, and this design may miss by another amount.", "this_stack": {"electron_barrier_ev": 2.68, "hole_barrier_ev": 3.109, "r2scan_gap_at_one_k_point_ev": 1.548}, "mean_of_all_stacks": {"electron_barrier_ev": 2.447, "hole_barrier_ev": 3.341, "percent_with_a_gap": 100.0}, "partly_crystallised": false, "strongest_bragg_peak_of_the_cations": 0.225, "mean_atom_of_the_channel_faces": {"bonds_to_insulator_anions": 1.812, "bonds_to_insulator_cations": 0.125, "bonds_along_the_face": 0.0, "share_with_under_four_bonds": 0.188}, "largest_force_left_ev_angstrom": 0.088, "quench_ps": 13.8, "structure_from_learned_potential": {"lattice_angstrom": [[11.336, 0.0, 0.0], [0.0, 11.336, 0.0], [0.0, 0.0, 31.889]], "sites_fractional": [["Ga", 0.999, 0.9914, 0.4428], ["Ga", 0.2579, 0.2934, 0.4479], ["Ga", 0.9591, 0.4911, 0.4525], ["Ga", 0.2267, 0.7292, 0.4605], ["Ga", 0.5344, 0.0627, 0.4417], ["Ga", 0.7452, 0.2708, 0.4423], ["Ga", 0.4706, 0.4822, 0.4327], ["Ga", 0.7661, 0.795, 0.4497], ["As", 0.1127, 0.3912, 0.4033], ["As", 0.3667, 0.1429, 0.4041], ["As", 0.138, 0.8717, 0.4031], ["As", 0.3634, 0.6423, 0.4042], ["As", 0.6233, 0.3823, 0.3948], ["As", 0.8733, 0.1306, 0.4024], ["As", 0.6332, 0.9, 0.4008], ["As", 0.8654, 0.6356, 0.4053], ["Ga", 0.0024, 0.2531, 0.3574], ["Ga", 0.2507, 0.0008, 0.3577], ["Ga", 0.0052, 0.7509, 0.3593], ["Ga", 0.2471, 0.5057, 0.357], ["Ga", 0.4954, 0.2496, 0.3546], ["Ga", 0.757, 0.0073, 0.3541], ["Ga", 0.5044, 0.7612, 0.3584], ["Ga", 0.7557, 0.5105, 0.3555], ["As", 0.125, 0.125, 0.3111], ["As", 0.375, 0.375, 0.3111], ["As", 0.125, 0.625, 0.3111], ["As", 0.375, 0.875, 0.3111], ["As", 0.625, 0.125, 0.3111], ["As", 0.875, 0.375, 0.3111], ["As", 0.625, 0.625, 0.3111], ["As", 0.875, 0.875, 0.3111], ["Ga", 0.0, 0.0, 0.2666], ["Ga", 0.25, 0.25, 0.2666], ["Ga", 0.0, 0.5, 0.2666], ["Ga", 0.25, 0.75, 0.2666], ["Ga", 0.5, 0.0, 0.2666], ["Ga", 0.75, 0.25, 0.2666], ["Ga", 0.5, 0.5, 0.2666], ["Ga", 0.75, 0.75, 0.2666], ["As", 0.125, 0.375, 0.2222], ["As", 0.375, 0.125, 0.2222], ["As", 0.125, 0.875, 0.2222], ["As", 0.375, 0.625, 0.2222], ["As", 0.625, 0.375, 0.2222], ["As", 0.875, 0.125, 0.2222], ["As", 0.625, 0.875, 0.2222], ["As", 0.875, 0.625, 0.2222], ["Ga", 0.0, 0.25, 0.1777], ["Ga", 0.25, 0.0, 0.1777], ["Ga", 0.0, 0.75, 0.1777], ["Ga", 0.25, 0.5, 0.1777], ["Ga", 0.5, 0.25, 0.1777], ["Ga", 0.75, 0.0, 0.1777], ["Ga", 0.5, 0.75, 0.1777], ["Ga", 0.75, 0.5, 0.1777], ["As", 0.125, 0.125, 0.1333], ["As", 0.375, 0.375, 0.1333], ["As", 0.125, 0.625, 0.1333], ["As", 0.375, 0.875, 0.1333], ["As", 0.625, 0.125, 0.1333], ["As", 0.875, 0.375, 0.1333], ["As", 0.625, 0.625, 0.1333], ["As", 0.875, 0.875, 0.1333], ["Ga", 0.9999, 0.9978, 0.0884], ["Ga", 0.2498, 0.2524, 0.0911], ["Ga", 0.0075, 0.4936, 0.0885], ["Ga", 0.253, 0.7484, 0.0898], ["Ga", 0.5036, 0.9916, 0.0882], ["Ga", 0.7556, 0.2435, 0.089], ["Ga", 0.5111, 0.4934, 0.0912], ["Ga", 0.7461, 0.7525, 0.0884], ["As", 0.138, 0.3673, 0.0407], ["As", 0.3775, 0.1295, 0.0507], ["As", 0.1381, 0.8824, 0.0452], ["As", 0.3814, 0.6107, 0.0484], ["As", 0.634, 0.3709, 0.0447], ["As", 0.8667, 0.1116, 0.0428], ["As", 0.6297, 0.8768, 0.0377], ["As", 0.8704, 0.6155, 0.0472], ["Ga", 0.0139, 0.2196, 0.0038], ["Ga", 0.2529, 0.0322, 0.0008], ["Ga", 0.0207, 0.7284, 0.0152], ["Ga", 0.2927, 0.4691, 0.9977], ["Ga", 0.5024, 0.242, 0.0041], ["Ga", 0.7142, 0.0393, 0.9877], ["Ga", 0.5276, 0.71, 0.0065], ["Ga", 0.8018, 0.4467, 0.0046], ["Al", 0.0993, 0.8575, 0.7874], ["Al", 0.7377, 0.2535, 0.8546], ["Al", 0.0779, 0.2143, 0.706], ["Al", 0.8091, 0.128, 0.5563], ["Al", 0.8381, 0.0264, 0.8915], ["O", 0.8108, 0.493, 0.5586], ["O", 0.3551, 0.1279, 0.6198], ["O", 0.4827, 0.8049, 0.8131], ["O", 0.4604, 0.4529, 0.8997], ["Al", 0.0017, 0.7908, 0.5874], ["N", 0.0799, 0.0932, 0.6657], ["O", 0.5477, 0.0823, 0.8051], ["O", 0.9823, 0.167, 0.7483], ["Si", 0.5867, 0.2357, 0.5238], ["Al", 0.5548, 0.4748, 0.8534], ["O", 0.1054, 0.0915, 0.9769], ["N", 0.5101, 0.1348, 0.5527], ["O", 0.3893, 0.4622, 0.6745], ["Al", 0.3705, 0.9777, 0.6305], ["Al", 0.4828, 0.2077, 0.8326], ["O", 0.1806, 0.8834, 0.7373], ["O", 0.9243, 0.2222, 0.5263], ["Al", 0.51, 0.9334, 0.7781], ["O", 0.1742, 0.5826, 0.703], ["O", 0.2026, 0.5026, 0.8353], ["Al", 0.9206, 0.4581, 0.7228], ["O", 0.242, 0.7739, 0.8147], ["Al", 0.0118, 0.0859, 0.6105], ["N", 0.0167, 0.7149, 0.8314], ["Al", 0.396, 0.4548, 0.5253], ["N", 0.5039, 0.858, 0.5531], ["Si", 0.9646, 0.6552, 0.7855], ["Al", 0.481, 0.8145, 0.8703], ["O", 0.11, 0.0957, 0.567], ["Si", 0.7363, 0.8467, 0.9167], ["N", 0.7469, 0.0972, 0.8541], ["O", 0.3172, 0.0147, 0.5286], ["O", 0.08, 0.8621, 0.5412], ["O", 0.8388, 0.2894, 0.8943], ["O", 0.6097, 0.674, 0.7498], ["Al", 0.8969, 0.826, 0.829], ["Al", 0.1526, 0.7457, 0.7078], ["Al", 0.4442, 0.2377, 0.5947], ["Al", 0.3769, 0.3305, 0.9162], ["O", 0.4577, 0.8809, 0.7283], ["O", 0.3561, 0.0222, 0.958], ["Al", 0.3444, 0.2846, 0.7451], ["O", 0.5249, 0.3023, 0.6353], ["Al", 0.8033, 0.6398, 0.572], ["O", 0.91, 0.8685, 0.4681], ["O", 0.6714, 0.9052, 0.7759], ["Al", 0.6942, 0.6011, 0.9273], ["O", 0.0853, 0.0601, 0.4826], ["Si", 0.1483, 0.4721, 0.8845], ["O", 0.3877, 0.6637, 0.7346], ["Al", 0.4798, 0.6642, 0.7811], ["O", 0.0795, 0.6801, 0.4749], ["Si", 0.1333, 0.4116, 0.5241], ["O", 0.372, 0.2844, 0.8034], ["Al", 0.246, 0.1431, 0.6626], ["O", 0.7805, 0.4867, 0.9485], ["Si", 0.2116, 0.3681, 0.6057], ["Al", 0.2551, 0.7545, 0.6149], ["O", 0.1588, 0.9743, 0.823], ["O", 0.2429, 0.4974, 0.5239], ["O", 0.3387, 0.3587, 0.5818], ["O", 0.202, 0.0778, 0.8963], ["Al", 0.6414, 0.6116, 0.6965], ["O", 0.3868, 0.6999, 0.5896], ["O", 0.9625, 0.5549, 0.6786], ["O", 0.258, 0.908, 0.6011], ["O", 0.9837, 0.9273, 0.6172], ["O", 0.7858, 0.1089, 0.7656], ["O", 0.6153, 0.4634, 0.6911], ["O", 0.3077, 0.7708, 0.508], ["Al", 0.301, 0.9156, 0.8248], ["Al", 0.8456, 0.3691, 0.5281], ["O", 0.6972, 0.7608, 0.4977], ["Al", 0.8969, 0.399, 0.927], ["Si", 0.9114, 0.033, 0.7547], ["O", 0.8236, 0.3874, 0.4714], ["N", 0.7859, 0.6957, 0.7018], ["Al", 0.3314, 0.4449, 0.8062], ["O", 0.8334, 0.7252, 0.7898], ["Al", 0.3522, 0.0585, 0.9057], ["O", 0.1625, 0.6176, 0.8959], ["O", 0.8769, 0.1464, 0.6039], ["O", 0.9506, 0.5221, 0.771], ["O", 0.993, 0.0297, 0.8936], ["O", 0.5454, 0.6855, 0.6615], ["O", 0.2883, 0.4317, 0.7535], ["O", 0.897, 0.9684, 0.7107], ["Al", 0.3158, 0.956, 0.7308], ["O", 0.9216, 0.343, 0.979], ["O", 0.6089, 0.1545, 0.9767], ["Si", 0.5068, 0.3762, 0.6779], ["O", 0.4792, 0.8774, 0.6427], ["O", 0.1169, 0.7068, 0.6066], ["O", 0.3095, 0.5913, 0.9579], ["O", 0.4171, 0.1969, 0.8872], ["O", 0.3785, 0.3952, 0.4685], ["Al", 0.4374, 0.7731, 0.6881], ["O", 0.0062, 0.4563, 0.5074], ["N", 0.4584, 0.5361, 0.8141], ["O", 0.5959, 0.3171, 0.8454], ["O", 0.3156, 0.0134, 0.6815], ["Al", 0.5369, 0.7652, 0.6086], ["N", 0.0069, 0.4374, 0.8877], ["O", 0.2345, 0.3824, 0.9081], ["O", 0.0948, 0.635, 0.9803], ["O", 0.2819, 0.763, 0.6714], ["O", 0.5192, 0.359, 0.5314], ["Al", 0.0018, 0.9454, 0.6718], ["O", 0.6574, 0.5649, 0.8771], ["Si", 0.9018, 0.693, 0.6697], ["O", 0.8395, 0.312, 0.8155], ["O", 0.5575, 0.6213, 0.9584], ["O", 0.772, 0.7267, 0.94], ["Al", 0.1073, 0.9946, 0.9305], ["O", 0.8205, 0.3514, 0.7272], ["O", 0.108, 0.3549, 0.5704], ["Al", 0.1665, 0.6669, 0.8426], ["Al", 0.9572, 0.3192, 0.8531], ["Al", 0.7321, 0.7707, 0.7506], ["Al", 0.8487, 0.2526, 0.7648], ["Si", 0.4578, 0.0004, 0.532], ["Al", 0.6719, 0.8551, 0.5397], ["Al", 0.9958, 0.7817, 0.504], ["O", 0.4621, 0.5993, 0.5225], ["Si", 0.416, 0.7289, 0.5374], ["O", 0.7209, 0.2567, 0.5418], ["O", 0.1674, 0.2842, 0.4989], ["Al", 0.3231, 0.536, 0.7143], ["O", 0.9087, 0.729, 0.5455], ["O", 0.1649, 0.4879, 0.6301], ["O", 0.0594, 0.7209, 0.7549], ["O", 0.0605, 0.2209, 0.8373], ["O", 0.3914, 0.3388, 0.9727], ["O", 0.517, 0.9761, 0.4869], ["Al", 0.6999, 0.0406, 0.8052], ["O", 0.8195, 0.8673, 0.8732], ["O", 0.1525, 0.8488, 0.9383], ["O", 0.6163, 0.1969, 0.4728], ["O", 0.6758, 0.7342, 0.5825], ["O", 0.7486, 0.9891, 0.5454], ["Si", 0.0976, 0.4944, 0.6732], ["O", 0.6026, 0.841, 0.9004], ["O", 0.8828, 0.696, 0.6201], ["O", 0.2315, 0.201, 0.7207], ["O", 0.0157, 0.7837, 0.6806], ["Al", 0.433, 0.5927, 0.9237], ["Al", 0.1866, 0.6974, 0.9427], ["Al", 0.1918, 0.9642, 0.5527], ["N", 0.7806, 0.9712, 0.9417], ["N", 0.9505, 0.9429, 0.7938], ["Al", 0.0967, 0.0845, 0.854], ["O", 0.0531, 0.3769, 0.7009], ["O", 0.1999, 0.2797, 0.644], ["O", 0.3943, 0.7078, 0.8925], ["Al", 0.0678, 0.1685, 0.5191], ["O", 0.4733, 0.2855, 0.7171], ["O", 0.3901, 0.9461, 0.8693], ["O", 0.3585, 0.9946, 0.7821]]}, "structure_after_r2scan": {"lattice_angstrom": [[11.336, 0.0, 0.0], [0.0, 11.336, 0.0], [0.0, 0.0, 31.889]], "sites_fractional": [["Ga", 0.996, 0.989, 0.4405], ["Ga", 0.2543, 0.2887, 0.4456], ["Ga", 0.9558, 0.4853, 0.45], ["Ga", 0.2233, 0.7272, 0.4579], ["Ga", 0.5317, 0.0585, 0.4396], ["Ga", 0.7406, 0.2658, 0.4401], ["Ga", 0.4694, 0.4812, 0.4333], ["Ga", 0.7641, 0.7936, 0.4475], ["As", 0.1103, 0.3888, 0.4015], ["As", 0.3644, 0.1401, 0.4026], ["As", 0.1361, 0.8704, 0.4015], ["As", 0.3627, 0.6394, 0.4033], ["As", 0.62, 0.3822, 0.394], ["As", 0.8706, 0.1284, 0.4013], ["As", 0.631, 0.898, 0.3993], ["As", 0.8633, 0.6332, 0.4042], ["Ga", 0.0003, 0.2507, 0.3568], ["Ga", 0.2501, 0.9999, 0.357], ["Ga", 0.0029, 0.7488, 0.3588], ["Ga", 0.2469, 0.5038, 0.3566], ["Ga", 0.4937, 0.2484, 0.3544], ["Ga", 0.756, 0.0059, 0.3533], ["Ga", 0.5031, 0.7588, 0.3581], ["Ga", 0.7542, 0.509, 0.3551], ["As", 0.125, 0.125, 0.3111], ["As", 0.375, 0.375, 0.3111], ["As", 0.125, 0.625, 0.3111], ["As", 0.375, 0.875, 0.3111], ["As", 0.625, 0.125, 0.3111], ["As", 0.875, 0.375, 0.3111], ["As", 0.625, 0.625, 0.3111], ["As", 0.875, 0.875, 0.3111], ["Ga", 0.0, 0.0, 0.2666], ["Ga", 0.25, 0.25, 0.2666], ["Ga", 0.0, 0.5, 0.2666], ["Ga", 0.25, 0.75, 0.2666], ["Ga", 0.5, 0.0, 0.2666], ["Ga", 0.75, 0.25, 0.2666], ["Ga", 0.5, 0.5, 0.2666], ["Ga", 0.75, 0.75, 0.2666], ["As", 0.125, 0.375, 0.2222], ["As", 0.375, 0.125, 0.2222], ["As", 0.125, 0.875, 0.2222], ["As", 0.375, 0.625, 0.2222], ["As", 0.625, 0.375, 0.2222], ["As", 0.875, 0.125, 0.2222], ["As", 0.625, 0.875, 0.2222], ["As", 0.875, 0.625, 0.2222], ["Ga", 0.0, 0.25, 0.1777], ["Ga", 0.25, 0.0, 0.1777], ["Ga", 0.0, 0.75, 0.1777], ["Ga", 0.25, 0.5, 0.1777], ["Ga", 0.5, 0.25, 0.1777], ["Ga", 0.75, 0.0, 0.1777], ["Ga", 0.5, 0.75, 0.1777], ["Ga", 0.75, 0.5, 0.1777], ["As", 0.125, 0.125, 0.1333], ["As", 0.375, 0.375, 0.1333], ["As", 0.125, 0.625, 0.1333], ["As", 0.375, 0.875, 0.1333], ["As", 0.625, 0.125, 0.1333], ["As", 0.875, 0.375, 0.1333], ["As", 0.625, 0.625, 0.1333], ["As", 0.875, 0.875, 0.1333], ["Ga", 0.0003, 0.9963, 0.0878], ["Ga", 0.2513, 0.2503, 0.0902], ["Ga", 0.0081, 0.4925, 0.088], ["Ga", 0.2537, 0.7472, 0.0891], ["Ga", 0.5042, 0.9901, 0.0875], ["Ga", 0.7561, 0.2419, 0.0882], ["Ga", 0.5114, 0.4932, 0.0902], ["Ga", 0.7476, 0.75, 0.0877], ["As", 0.1365, 0.363, 0.0393], ["As", 0.3773, 0.1258, 0.0487], ["As", 0.137, 0.8783, 0.0433], ["As", 0.3786, 0.6067, 0.0462], ["As", 0.634, 0.3684, 0.043], ["As", 0.8644, 0.1063, 0.0413], ["As", 0.6291, 0.8722, 0.0363], ["As", 0.8697, 0.6103, 0.0453], ["Ga", 0.0137, 0.2126, 0.0021], ["Ga", 0.2521, 0.0263, 0.9989], ["Ga", 0.0204, 0.7224, 0.0129], ["Ga", 0.2918, 0.4617, 0.9958], ["Ga", 0.5036, 0.2381, 0.0022], ["Ga", 0.7102, 0.0324, 0.9852], ["Ga", 0.5257, 0.7037, 0.0039], ["Ga", 0.8037, 0.4397, 0.0021], ["Al", 0.0936, 0.8449, 0.7848], ["Al", 0.7334, 0.2412, 0.8519], ["Al", 0.0717, 0.2033, 0.7034], ["Al", 0.8047, 0.1215, 0.5527], ["Al", 0.8341, 0.0168, 0.8887], ["O", 0.8065, 0.4871, 0.555], ["O", 0.351, 0.1172, 0.6171], ["O", 0.4793, 0.7923, 0.8099], ["O", 0.4566, 0.4426, 0.8969], ["Al", 0.9991, 0.7823, 0.5845], ["N", 0.0747, 0.0833, 0.6626], ["O", 0.5429, 0.0707, 0.8017], ["O", 0.9768, 0.1543, 0.7453], ["Si", 0.5819, 0.2304, 0.5209], ["Al", 0.5516, 0.4634, 0.8508], ["O", 0.104, 0.0849, 0.9743], ["N", 0.5037, 0.1295, 0.5487], ["O", 0.3836, 0.4521, 0.6712], ["Al", 0.3663, 0.9679, 0.6289], ["Al", 0.479, 0.1956, 0.83], ["O", 0.1748, 0.8722, 0.7344], ["O", 0.9204, 0.2158, 0.5227], ["Al", 0.5047, 0.9215, 0.7753], ["O", 0.1709, 0.5717, 0.6998], ["O", 0.1987, 0.4917, 0.8322], ["Al", 0.9152, 0.4464, 0.7194], ["O", 0.2369, 0.7626, 0.8114], ["Al", 0.0061, 0.0774, 0.608], ["N", 0.0132, 0.704, 0.8278], ["Al", 0.391, 0.4479, 0.5234], ["N", 0.4999, 0.8508, 0.5499], ["Si", 0.9598, 0.6433, 0.7825], ["Al", 0.4777, 0.8034, 0.8672], ["O", 0.1053, 0.0882, 0.5645], ["Si", 0.7328, 0.8371, 0.9145], ["N", 0.7433, 0.085, 0.8506], ["O", 0.3121, 0.0074, 0.5258], ["O", 0.0773, 0.8565, 0.5379], ["O", 0.8345, 0.279, 0.8914], ["O", 0.6051, 0.6626, 0.7465], ["Al", 0.8916, 0.8133, 0.8265], ["Al", 0.1481, 0.7346, 0.7051], ["Al", 0.4379, 0.2274, 0.592], ["Al", 0.3739, 0.3203, 0.9139], ["O", 0.4522, 0.8707, 0.7251], ["O", 0.3531, 0.0135, 0.9555], ["Al", 0.3395, 0.2727, 0.7424], ["O", 0.52, 0.2948, 0.6313], ["Al", 0.8002, 0.6333, 0.5693], ["O", 0.9078, 0.8657, 0.4652], ["O", 0.6663, 0.8933, 0.7724], ["Al", 0.6909, 0.591, 0.925], ["O", 0.0845, 0.0593, 0.4789], ["Si", 0.1447, 0.461, 0.8816], ["O", 0.3837, 0.6521, 0.7317], ["Al", 0.4765, 0.6515, 0.7784], ["O", 0.0754, 0.6768, 0.4707], ["Si", 0.129, 0.4058, 0.5214], ["O", 0.3686, 0.2715, 0.8003], ["Al", 0.2401, 0.1336, 0.6599], ["O", 0.7793, 0.478, 0.946], ["Si", 0.2072, 0.3594, 0.6025], ["Al", 0.2519, 0.7448, 0.6121], ["O", 0.1522, 0.9624, 0.8203], ["O", 0.2383, 0.492, 0.5209], ["O", 0.3342, 0.3505, 0.5778], ["O", 0.1992, 0.0656, 0.8932], ["Al", 0.6371, 0.6004, 0.6936], ["O", 0.3839, 0.6912, 0.5863], ["O", 0.9585, 0.5439, 0.6751], ["O", 0.255, 0.8986, 0.5986], ["O", 0.9796, 0.9181, 0.6142], ["O", 0.7801, 0.0968, 0.7621], ["O", 0.6105, 0.4522, 0.6877], ["O", 0.3048, 0.7661, 0.5053], ["Al", 0.2945, 0.9047, 0.8224], ["Al", 0.8427, 0.3633, 0.5251], ["O", 0.6929, 0.7559, 0.4946], ["Al", 0.8939, 0.3887, 0.9241], ["Si", 0.9057, 0.0206, 0.7518], ["O", 0.8212, 0.3824, 0.4681], ["N", 0.7821, 0.6841, 0.6986], ["Al", 0.3283, 0.4328, 0.8036], ["O", 0.8281, 0.712, 0.787], ["Al", 0.3493, 0.0474, 0.9031], ["O", 0.1583, 0.6068, 0.8931], ["O", 0.8717, 0.1376, 0.6003], ["O", 0.9463, 0.5103, 0.7674], ["O", 0.9893, 0.0208, 0.8915], ["O", 0.5414, 0.6749, 0.6584], ["O", 0.2846, 0.4201, 0.7508], ["O", 0.8922, 0.9574, 0.7074], ["Al", 0.3103, 0.9446, 0.7283], ["O", 0.9211, 0.3344, 0.9762], ["O", 0.6076, 0.15, 0.9736], ["Si", 0.5013, 0.3659, 0.6745], ["O", 0.4742, 0.867, 0.64], ["O", 0.1151, 0.6971, 0.6017], ["O", 0.3052, 0.5823, 0.9551], ["O", 0.4132, 0.1862, 0.8844], ["O", 0.373, 0.3903, 0.4655], ["Al", 0.4331, 0.7613, 0.6856], ["O", 0.0022, 0.4506, 0.5047], ["N", 0.4575, 0.5215, 0.8101], ["O", 0.5919, 0.3049, 0.8424], ["O", 0.3095, 0.004, 0.6792], ["Al", 0.5339, 0.7562, 0.6063], ["N", 0.0035, 0.4256, 0.8843], ["O", 0.2317, 0.3713, 0.9049], ["O", 0.0885, 0.6259, 0.9775], ["O", 0.2772, 0.7526, 0.6685], ["O", 0.5164, 0.3547, 0.5267], ["Al", 0.9981, 0.9355, 0.669], ["O", 0.6546, 0.5525, 0.8748], ["Si", 0.8982, 0.6824, 0.6667], ["O", 0.8348, 0.2996, 0.8123], ["O", 0.5539, 0.612, 0.956], ["O", 0.7678, 0.7172, 0.9377], ["Al", 0.1043, 0.9857, 0.9285], ["O", 0.8174, 0.3373, 0.723], ["O", 0.1033, 0.3468, 0.5671], ["Al", 0.1627, 0.6555, 0.8398], ["Al", 0.9526, 0.3072, 0.8501], ["Al", 0.7278, 0.7584, 0.7478], ["Al", 0.8435, 0.2404, 0.7617], ["Si", 0.4527, 0.9931, 0.5291], ["Al", 0.6674, 0.8483, 0.5372], ["Al", 0.9928, 0.7769, 0.501], ["O", 0.4568, 0.593, 0.5182], ["Si", 0.4127, 0.7226, 0.5346], ["O", 0.7171, 0.2504, 0.5379], ["O", 0.1629, 0.2792, 0.496], ["Al", 0.3191, 0.5243, 0.7119], ["O", 0.9052, 0.7228, 0.5422], ["O", 0.1594, 0.4786, 0.6267], ["O", 0.0532, 0.7091, 0.7512], ["O", 0.0561, 0.2092, 0.834], ["O", 0.3895, 0.3321, 0.9703], ["O", 0.5089, 0.9681, 0.4834], ["Al", 0.6948, 0.0286, 0.802], ["O", 0.8176, 0.8564, 0.8712], ["O", 0.1492, 0.8388, 0.9359], ["O", 0.6118, 0.1907, 0.4696], ["O", 0.6724, 0.7277, 0.5794], ["O", 0.7429, 0.9838, 0.5407], ["Si", 0.0939, 0.4834, 0.6704], ["O", 0.6002, 0.8301, 0.8966], ["O", 0.88, 0.6864, 0.6169], ["O", 0.2253, 0.1923, 0.7174], ["O", 0.0129, 0.7727, 0.6767], ["Al", 0.4293, 0.5824, 0.9213], ["Al", 0.1817, 0.6867, 0.9402], ["Al", 0.1888, 0.9573, 0.5511], ["N", 0.7745, 0.9633, 0.9387], ["N", 0.9438, 0.9294, 0.7904], ["Al", 0.0924, 0.0736, 0.8517], ["O", 0.0487, 0.3661, 0.6977], ["O", 0.1959, 0.269, 0.6399], ["O", 0.392, 0.6957, 0.889], ["Al", 0.0649, 0.163, 0.5171], ["O", 0.4664, 0.2739, 0.713], ["O", 0.3861, 0.9346, 0.8663], ["O", 0.3527, 0.982, 0.7795]]}, "definitions": "The barrier for holes is the channel's valence edge less the insulator's, and that for electrons is the insulator's conduction edge less the channel's. By our own rule, the glass's valence edge passes over one filled level for every 20 anions, which in oxides usually puts it 0.2 to 0.7 eV under the highest, and with nitrogen can put it further. Its conduction edge passes over up to as many empty levels that are spread over fewer than ten atoms.", "run_times": ["r²SCAN and HSE06 on the channel's crystal in our DFT code (8 atoms): 46 s on 16 vCPUs (Intel Xeon).", "melt, quench and vibrations of the glass with PET-MAD, 6 runs (126 atoms): 1,116 to 2,886 s each on 4 vCPUs (AMD EPYC, Intel Xeon).", "r²SCAN relaxation of the glass in our DFT code, 6 runs (126 atoms): 120 to 196 s each on 16 vCPUs (AMD EPYC, Intel Xeon).", "levels of the glass in our DFT code, once with HSE06 and twice with dielectric-dependent PBE0, 6 runs (126 atoms): 139 to 372 s each on 16 vCPUs (AMD EPYC).", "melt and quench of the insulator on the channel with PET-MAD, 10 runs (251 atoms): 688 to 3,510 s each on 16 vCPUs (AMD EPYC, Intel Xeon).", "r²SCAN relaxation of the stack in our DFT code, 10 runs (251 atoms): 150 to 389 s each on 16 vCPUs (AMD EPYC, Intel Xeon)."]}